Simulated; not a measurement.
{"material": "amorphous SiO₂/largely crystalline HfO₂ with an oxide layer of 75% P and 25% Nd", "family": "dipole layers between amorphous silica and largely crystalline hafnia", "design": {"dopant": "P", "codopant": "Nd", "share": 25}, "added_cations_1e14_per_cm2": {"Nd": 1.81, "P": 5.44}, "method": "Learned potentials made this structure. NEP89 quenched the two films, and PET-MAD relaxed them, and then, with every mass set to 25 u, melted the middle of the stack at 5000 K, held it at 3200 K for 4.5 ps, cooled it to 1400 K in 9 ps and then to 100 K, and relaxed it. r²SCAN in our DFT code at 500 eV (PAW, Γ point, dipole correction) then relaxed it for up to 12 steps, towards 0.12 eV/Å. Atoms tagged 0 stayed where the potentials put them, and those tagged 2 moved as one body. The undoped stacks' and crystalline oxides' values were calculated beforehand in our DFT code, with the same PAW files. A threshold shift is the vacuum step of a blank, which is the same stack with a layer of HfO₂, less this stack's. The learned potential is poor for open 4f shells, so it melted La in place of Nd, and only the DFT relaxation tells the two apart. There Nd is trivalent, with its 4f electrons held in the core, so their levels are left out of the gap. In trials with P alone, no chain of bonds joined the silica to the hafnia in 3 of 16 cells. The shift of such a cell is that of two separate faces with the oxide between them, and not of a bonded gate stack.", "check_against_measurements": "This method missed its check: for six elements, differences between mean shifts were 0.32 V off, where 0.25 was allowed and predicting no change gives 0.44. That supports a large change's direction, and not its size. The other quantities are unchecked. No measured shift was compared for Nd. No measured shift was compared for P.", "limits": "There is no silicon channel, gate metal or fixed charge, and the layer was put at the interface by hand. The potentials have no explicit long-range electrostatics. PET-MAD's energies favour large dipoles more than r²SCAN's do, so it probably exaggerates differences between layers. The slab's free faces can set its gap. The melt's height is fixed by an assumed volume for each oxide, which the added thickness mostly repeats.", "note": "This is one small glass. Its step scatters from glass to glass by 0.6 to 1.2 V, depending on the layer, so only the mean of many is a prediction. A state's shares are as our DFT code divides it among the atoms, and another division would give other shares.", "caution": "Some of these results are doubtful; see the notes after them.", "zero_of_the_shifts": "The blank only adds HfO₂ to HfO₂, which should shift nothing, yet its vacuum step lies 0.26 ± 0.05 V from that of the stack with no layer, for an unknown cause. So the zero of these shifts is unsure by about that much, and those from the blank were mostly more negative than the measured ones.", "threshold_shift_of_all_cells_V": {"mean": -0.706, "standard_error": 0.099, "cells": 126, "mean_from_the_stack_with_no_layer": -0.432}, "r2SCAN": {"vacuum_step_hafnia_less_silica_eV": -0.662, "slab_gap_eV": 4.139, "highest_filled_state_shares": {"O": 0.95, "Si": 0.0, "Hf": 0.04, "P": 0.01, "Nd": 0.0}, "lowest_empty_state_shares": {"O": 0.4, "Si": 0.0, "Hf": 0.6, "P": 0.0, "Nd": 0.0}, "threshold_shift_V": -1.16, "largest_force_left_eV_per_angstrom": 0.101, "dopants": {"Nd": {"effective_coordination_number": 5.27, "oxygen_bond_angstrom": 2.394, "share_of_its_oxygens_on_Si": 0.1, "share_of_its_oxygens_on_Hf": 0.4}, "P": {"effective_coordination_number": 3.95, "oxygen_bond_angstrom": 1.539, "share_of_its_oxygens_on_Si": 0.21, "share_of_its_oxygens_on_Hf": 0.58}}, "Si_O_Si_bridges": 44, "oxygens_on_one_Si": 8, "O_O_bonds": 0}, "structure_from_the_learned_potentials": {"cell_angstrom": [10.5, 10.5, 30.0], "elements": "O O Si O O O O O O Si Si Si Si O O Si O Si O O O Si Si O O Si O O Si O O O O Si O Si Si O O Si O O O O O O O O Si O O O Si O O O O Si Si Si Si O Si Si O O O O O Si O O Hf O O Hf O Hf Hf O O O Hf Hf O O Hf O Hf O Hf O O O Hf O Hf O O O O O Hf O O O O O O O O O O O O O O O O Hf O O Hf Hf O O O Hf O O Hf Hf O O O Hf O O Hf Hf O Hf Hf Hf O P O O P P O O O O P P O O O Nd O O Nd P O O O O O O", "tags": "11001001010010001110111011101010100111100110100101100101011000010011101021212121212121112222221211111221222211121111211111121122221122221221212211111111111111111111111111", "positions_angstrom": [[0.302, 5.241, 13.614], [4.226, 8.743, 9.782], [0.344, 5.976, 6.163], [9.718, 9.804, 5.352], [2.082, 4.053, 12.168], [4.152, 6.838, 7.85], [7.251, 0.693, 5.236], [8.827, 4.638, 11.304], [0.529, 8.757, 7.47], [6.782, 10.137, 11.328], [0.458, 9.596, 8.842], [3.5, 6.407, 6.423], [5.365, 6.064, 11.549], [6.832, 5.11, 6.713], [0.654, 3.058, 7.895], [5.507, 4.121, 6.582], [6.986, 10.287, 9.734], [10.249, 8.468, 10.816], [7.905, 5.67, 9.081], [6.113, 8.684, 7.856], [1.58, 2.065, 10.383], [5.086, 3.88, 9.683], [8.27, 5.991, 10.627], [4.323, 5.068, 5.966], [1.866, 0.393, 14.044], [3.229, 0.366, 13.226], [5.201, 5.124, 12.814], [5.189, 3.599, 8.09], [0.513, 2.092, 9.188], [5.562, 2.706, 5.71], [6.252, 3.24, 10.619], [8.28, 10.356, 7.439], [5.94, 0.919, 11.798], [6.818, 10.139, 8.122], [4.544, 0.043, 5.32], [2.695, 2.761, 11.315], [5.797, 4.366, 14.122], [5.842, 8.935, 11.759], [9.492, 7.05, 10.787], [5.759, 1.071, 5.873], [3.595, 9.379, 7.47], [4.167, 7.126, 11.814], [3.714, 3.248, 10.205], [9.48, 6.137, 7.093], [4.626, 4.189, 15.195], [8.721, 3.647, 7.443], [3.735, 7.748, 5.461], [1.214, 8.698, 10.049], [0.486, 8.895, 5.836], [9.644, 2.487, 9.949], [6.946, 6.512, 11.394], [1.92, 6.02, 6.641], [4.563, 8.34, 8.274], [8.124, 2.177, 12.005], [1.916, 9.595, 5.391], [5.04, 5.436, 10.085], [0.292, 7.362, 5.267], [4.296, 8.659, 11.385], [6.53, 2.393, 11.989], [8.717, 0.44, 5.968], [3.476, 9.358, 5.842], [0.119, 4.393, 5.684], [10.071, 3.192, 6.679], [9.254, 3.099, 11.388], [9.642, 1.796, 5.966], [0.574, 0.648, 8.466], [3.29, 9.646, 12.15], [3.334, 1.756, 12.379], [6.106, 2.912, 13.431], [8.234, 5.179, 7.58], [9.543, 9.456, 9.721], [5.866, 0.78, 7.469], [6.651, 5.9, 23.237], [3.17, 0.425, 21.142], [4.902, 7.014, 22.946], [4.865, 4.435, 20.369], [6.65, 4.527, 24.709], [3.12, 1.929, 19.639], [1.404, 3.237, 24.337], [1.337, 2.8, 19.549], [3.153, 4.528, 24.708], [2.765, 5.052, 17.122], [8.402, 8.487, 24.333], [0.672, 1.306, 15.342], [1.405, 9.742, 22.751], [6.807, 0.169, 21.023], [3.606, 3.243, 16.586], [10.252, 0.4, 21.018], [3.151, 5.9, 23.235], [3.151, 9.777, 24.709], [10.152, 0.654, 23.233], [10.152, 4.53, 24.71], [3.152, 2.087, 24.764], [6.652, 7.336, 24.762], [8.672, 9.545, 20.702], [1.403, 4.491, 22.754], [10.352, 1.65, 19.363], [2.135, 1.883, 16.584], [0.571, 9.951, 16.334], [3.208, 8.43, 20.549], [10.276, 8.305, 20.954], [8.4, 4.492, 22.755], [8.402, 3.236, 24.337], [6.395, 3.162, 20.142], [10.152, 2.088, 24.761], [3.151, 7.336, 24.76], [4.902, 1.765, 22.947], [10.152, 7.339, 24.761], [9.194, 2.594, 15.31], [6.813, 7.864, 17.44], [9.684, 5.659, 20.637], [8.4, 9.741, 22.749], [9.55, 0.119, 14.2], [5.005, 0.577, 19.231], [7.122, 5.076, 14.689], [0.841, 8.616, 18.811], [8.401, 7.016, 22.946], [9.586, 7.144, 17.209], [6.482, 5.542, 21.233], [6.874, 1.463, 19.227], [8.79, 2.701, 19.922], [3.871, 9.897, 16.515], [2.098, 9.436, 17.411], [6.652, 0.651, 23.237], [4.251, 3.192, 18.511], [9.043, 4.151, 17.273], [10.151, 9.78, 24.703], [1.403, 8.487, 24.333], [4.902, 9.738, 22.752], [1.403, 1.768, 22.946], [8.091, 4.555, 20.529], [1.522, 9.416, 20.629], [4.903, 4.489, 22.752], [6.653, 2.086, 24.763], [6.652, 9.778, 24.708], [4.902, 8.484, 24.336], [2.891, 7.51, 17.583], [8.402, 1.767, 22.946], [3.152, 0.651, 23.238], [10.231, 6.978, 19.139], [1.402, 7.016, 22.945], [4.82, 9.588, 20.626], [10.151, 5.902, 23.238], [4.903, 3.236, 24.335], [1.835, 0.282, 18.984], [4.949, 0.213, 15.756], [7.529, 2.123, 17.341], [4.516, 0.184, 14.232], [2.778, 6.112, 18.221], [9.164, 9.444, 13.33], [4.89, 1.656, 16.229], [8.118, 9.879, 12.246], [3.929, 5.849, 19.233], [6.346, 10.15, 15.882], [8.854, 2.72, 16.799], [0.935, 3.934, 13.249], [1.46, 5.982, 19.004], [10.339, 8.965, 12.384], [7.182, 5.834, 18.917], [9.1, 5.682, 15.383], [8.714, 8.302, 14.24], [1.413, 3.146, 14.452], [8.52, 9.321, 16.568], [6.942, 7.351, 18.848], [8.287, 7.954, 19.458], [8.496, 0.13, 18.984], [3.536, 3.224, 21.036], [5.905, 8.017, 19.796], [9.988, 1.743, 17.351], [10.436, 2.974, 12.503]]}, "structure_after_r2SCAN": {"cell_angstrom": [10.5, 10.5, 30.0], "elements": "O O Si O O O O O O Si Si Si Si O O Si O Si O O O Si Si O O Si O O Si O O O O Si O Si Si O O Si O O O O O O O O Si O O O Si O O O O Si Si Si Si O Si Si O O O O O Si O O Hf O O Hf O Hf Hf O O O Hf Hf O O Hf O Hf O Hf O O O Hf O Hf O O O O O Hf O O O O O O O O O O O O O O O O Hf O O Hf Hf O O O Hf O O Hf Hf O O O Hf O O Hf Hf O Hf Hf Hf O P O O P P O O O O P P O O O Nd O O Nd P O O O O O O", "tags": "11001001010010001110111011101010100111100110100101100101011000010011101021212121212121112222221211111221222211121111211111121122221122221221212211111111111111111111111111", "positions_angstrom": [[0.397, 5.244, 13.579], [4.212, 8.735, 9.765], [0.344, 5.976, 6.163], [9.718, 9.804, 5.352], [2.161, 4.049, 12.14], [4.152, 6.838, 7.85], [7.251, 0.693, 5.236], [8.87, 4.618, 11.37], [0.529, 8.757, 7.47], [6.731, 10.088, 11.301], [0.458, 9.596, 8.842], [3.5, 6.407, 6.423], [5.449, 6.061, 11.48], [6.832, 5.11, 6.713], [0.654, 3.058, 7.895], [5.507, 4.121, 6.582], [6.953, 10.279, 9.721], [10.286, 8.44, 10.787], [7.965, 5.627, 9.104], [6.113, 8.684, 7.856], [1.671, 2.073, 10.321], [5.178, 3.88, 9.68], [8.338, 5.963, 10.644], [4.323, 5.068, 5.966], [1.72, 0.416, 13.822], [3.124, 0.293, 13.089], [5.245, 5.021, 12.644], [5.189, 3.599, 8.09], [0.55, 2.094, 9.185], [5.562, 2.706, 5.71], [6.323, 3.171, 10.593], [8.28, 10.356, 7.439], [5.984, 0.891, 11.825], [6.818, 10.139, 8.122], [4.544, 0.043, 5.32], [2.766, 2.761, 11.274], [5.777, 4.354, 14.031], [5.763, 8.923, 11.768], [9.588, 6.994, 10.766], [5.759, 1.071, 5.873], [3.595, 9.379, 7.47], [4.183, 7.05, 11.735], [3.78, 3.341, 10.221], [9.48, 6.137, 7.093], [4.533, 4.214, 15.014], [8.721, 3.647, 7.443], [3.735, 7.748, 5.461], [1.24, 8.699, 10.022], [0.486, 8.895, 5.836], [9.717, 2.506, 9.991], [7.031, 6.544, 11.404], [1.92, 6.02, 6.641], [4.563, 8.34, 8.274], [8.195, 2.131, 12.021], [1.916, 9.595, 5.391], [5.231, 5.453, 9.989], [0.292, 7.362, 5.267], [4.241, 8.601, 11.358], [6.597, 2.356, 11.991], [8.717, 0.44, 5.968], [3.476, 9.358, 5.842], [0.119, 4.393, 5.684], [10.071, 3.192, 6.679], [9.32, 3.079, 11.442], [9.642, 1.796, 5.966], [0.574, 0.648, 8.466], [3.155, 9.555, 12.04], [3.375, 1.697, 12.292], [6.154, 2.88, 13.421], [8.234, 5.179, 7.58], [9.543, 9.417, 9.702], [5.866, 0.78, 7.469], [6.309, 5.857, 22.808], [2.852, 0.423, 20.714], [4.561, 6.97, 22.518], [4.535, 4.434, 19.839], [6.308, 4.484, 24.281], [2.76, 1.936, 19.171], [1.062, 3.193, 23.909], [0.976, 2.817, 19.19], [2.811, 4.484, 24.279], [2.364, 5.021, 16.628], [8.061, 8.443, 23.904], [0.471, 1.26, 15.127], [1.063, 9.698, 22.322], [6.493, 0.176, 20.571], [3.253, 3.223, 16.134], [9.89, 0.355, 20.62], [2.809, 5.857, 22.806], [2.81, 9.734, 24.28], [9.81, 0.61, 22.804], [9.81, 4.486, 24.281], [2.811, 2.043, 24.335], [6.311, 7.293, 24.333], [8.325, 9.515, 20.281], [1.062, 4.448, 22.325], [10.047, 1.62, 18.999], [1.923, 1.653, 16.45], [0.32, 9.9, 16.018], [2.908, 8.461, 20.012], [9.936, 8.272, 20.552], [8.059, 4.448, 22.326], [8.061, 3.193, 23.908], [6.069, 3.186, 19.57], [9.811, 2.045, 24.333], [2.81, 7.293, 24.331], [4.561, 1.722, 22.518], [9.811, 7.296, 24.332], [9.136, 2.784, 14.976], [6.519, 7.824, 17.028], [9.356, 5.608, 20.256], [8.059, 9.698, 22.32], [9.351, 0.123, 14.036], [4.686, 0.621, 18.803], [7.056, 5.124, 14.586], [0.569, 8.567, 18.438], [8.06, 6.973, 22.517], [9.327, 7.136, 16.874], [6.145, 5.486, 20.806], [6.578, 1.466, 18.733], [8.428, 2.609, 19.556], [3.726, 9.846, 16.371], [1.849, 9.444, 17.1], [6.31, 0.607, 22.808], [3.859, 3.235, 18.052], [8.958, 4.177, 17.028], [9.81, 9.736, 24.274], [1.062, 8.443, 23.905], [4.56, 9.695, 22.324], [1.062, 1.725, 22.518], [7.754, 4.505, 20.113], [1.197, 9.393, 20.238], [4.561, 4.446, 22.323], [6.311, 2.043, 24.334], [6.311, 9.734, 24.28], [4.561, 8.441, 23.907], [2.504, 7.47, 17.059], [8.06, 1.724, 22.517], [2.81, 0.608, 22.809], [9.952, 6.938, 18.806], [1.06, 6.973, 22.516], [4.507, 9.624, 20.18], [9.81, 5.858, 22.809], [4.561, 3.192, 23.906], [1.41, 0.285, 18.666], [4.769, 0.181, 15.602], [7.316, 2.259, 16.898], [4.388, -0.004, 14.077], [2.434, 6.087, 17.723], [9.114, 9.38, 13.218], [4.612, 1.656, 15.915], [8.111, 9.71, 12.076], [3.627, 5.861, 18.686], [6.199, 10.233, 15.798], [8.684, 2.798, 16.447], [1.043, 3.947, 13.235], [1.16, 5.933, 18.574], [10.362, 8.957, 12.348], [6.853, 5.809, 18.516], [9.079, 5.67, 15.156], [8.681, 8.227, 14.109], [1.563, 3.168, 14.444], [8.29, 9.24, 16.367], [6.63, 7.323, 18.436], [7.99, 7.919, 19.031], [8.183, 0.073, 18.516], [3.248, 3.213, 20.557], [5.618, 8.03, 19.386], [9.719, 1.7, 16.971], [10.536, 2.946, 12.54]]}, "notes_on_the_results": {"known_limit": "Where our DFT code holds a lanthanide's 4f shell in the core, it uses pslibrary's PAW files with an added f projector. That projector was set by agreement with VASP, so a repeat in VASP isn't wholly independent. "}, "run_times": ["melt and quench of 2 cells with the learned potential PET-MAD, 64 runs (170 atoms): 2,519 to 5,143 s each on 4 vCPUs (AMD EPYC, Intel Xeon).", "r²SCAN relaxation in our DFT code, 127 runs (170 atoms): 147 to 1,183 s each on 16 vCPUs (AMD EPYC, Intel Xeon).", "HSE06 single point in our DFT code, 4 runs (170 atoms): 701 to 963 s each on 16 vCPUs (Intel Xeon).", "r²SCAN relaxation in our DFT code (170 atoms): 905 s on 16 vCPUs (Intel Xeon)."]}